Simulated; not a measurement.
{"formula": "Ti4GeSi7", "space_group": "P-1", "property": "lattice thermal conductivity", "of": {"temperature_K": 300}, "method": {"name": "the phonons' Boltzmann equation with three-phonon, four-phonon and isotope scattering but none by electrons, and wave-like tunnelling between branches, on forces from r²SCAN", "program": "The DFT code, phono3py 4.13 and FourPhonon 1.3, with our own scripts for the force constants", "known_error": "In our test on six metals, against the lattice's part in published calculations that have the electrons' scattering, three came within 15% and three were about 2 to 4 times too high, and four carbides and nitrides that we checked for their high values were 4 to 9 times too high."}, "notes": ["The conductivity is the ordered model's. Scattering by disorder is left out, so the disordered alloy's may be several times lower, above all where it mixes unlike masses.", "The conductivity is a mean over directions, for the perfect lattice as it is at 0 K, whether or not that survives to this temperature.", "The force constants were fitted to the forces in 142 randomly displaced supercells, without the long-range forces of Born charges, which need a gap.", "In r²SCAN the crystal has no gap, or one of under 0.1 eV. Heat that electrons carry, which is most of a good metal's, is left out, and so is their scattering of phonons. In our test, InAs, InSb and black phosphorus, whose calculated gaps are under 0.1 eV, came within 13% of their measured conductivities. Cu, TiC and θ-TaN came within 15% of the lattice's part in published calculations that have that scattering, but W was 4 times as high. Al was about 2 to 3.5 times as high as published even without it. TiN, HfN, TaC and NbC, which were checked for their high values, were 4 to 9 times as high as published lattice parts.", "The strongest bonds set the cubic forces' share, which says little of a loosely held atom.", "The carriers' medians are weighted by the heat that each mode carries, and that of the free path needn't be the product of the other two. These medians follow whichever modes still carry the heat, so more scattering can raise them.", "Branches are counted from the lowest at each wavevector.", "The phonons' mesh has 343 wavevectors, and a listed mode's share of the heat is that of all its equivalent wavevectors together. The modes nearest Γ also stand for the longer waves that the mesh misses, so their shares, and those of the lowest frequencies, depend on the mesh.", "Tunnelling between branches is in the conductivity, and is left out of the shares of the heat and of the medians. Tunnelling isn't calculated again for any figure in grains, with one isotope or without four-phonon scattering.", "The grains' walls are taken to scatter every phonon.", "The heat capacity and the diffusivity too are the vibrations' alone.", "The supercells' electrons are smeared by 0.2 eV, which weakens any anomaly that comes from the Fermi surface.", "Wavevectors q are in the reciprocal axes of the conventional cell."], "structure": {"cell": {"a": 7.152, "b": 7.91, "c": 7.931, "alpha": 89.77, "beta": 63.2, "gamma": 63.12}, "sites": [["Ti", "2i", 0.0044, 0.2903, 0.4467], ["Ti", "2i", 0.2472, 0.7085, 0.0511], ["Ti", "2i", 0.2579, 0.29, 0.9482], ["Ti", "2i", 0.4922, 0.7085, 0.553], ["Ge", "2i", 0.0746, 0.3806, 0.7202], ["Si", "2i", 0.062, 0.9993, 0.6249], ["Si", "2i", 0.175, 0.6223, 0.7817], ["Si", "2i", 0.1875, -0.0003, 0.8752], ["Si", "2i", 0.3129, 0.9994, 0.1247], ["Si", "2i", 0.3279, 0.3776, 0.2205], ["Si", "2i", 0.4295, 0.6127, 0.2782], ["Si", "2i", 0.4366, 0.0002, 0.3748]], "relaxed_in": "r²SCAN", "starting_structure": "an ordered model of a disordered alloy, made by putting other elements into a structure from the Materials Project or the Crystallography Open Database and relaxing it with the learned potential PET-OMat"}, "values": {"conductivity_W_per_m_K": 15, "conductivity_by_axis_W_per_m_K": {"a": 18, "b": 12, "c": 18}, "principal_conductivities_W_per_m_K": [10, 18, 18], "isotopically_pure_conductivity_W_per_m_K": 16, "conductivity_in_100_nm_grains_W_per_m_K": 9.6, "lattice_thermal_diffusivity_mm2_per_s": 6.2, "isochoric_heat_capacity_MJ_per_m3_K": 2.46, "heat_carriers": {"median_free_path_nm": 47, "median_speed_km_per_s": 4.2, "median_lifetime_ps": 11, "percent_of_heat_capacity_that_carries_half_the_heat": 1.2}, "frequency_below_which_heat_is_carried_cm-1": {"50%": 105, "90%": 270}, "percent_of_heat_by_frequency_cm-1": {"0 to 50": 16, "50 to 100": 32, "100 to 150": 17, "150 to 200": 8, "200 to 250": 13, "250 to 300": 9, "300 to 350": 4, "over 350": 2}, "percent_of_heat_by_branch": {"1": 22, "2": 17, "3": 21, "4": 4, "5": 1, "6": 1, "7 to 72": 35}, "modes_that_carry_the_most_heat": [{"branch": 3, "at": "q = (0, 0, 1/7)", "equivalent_wavevectors": 2, "frequency_cm-1": 55, "speed_km_per_s": 7.7, "lifetime_ps": 59, "percent_of_heat": 2.9}, {"branch": 3, "at": "q = (0, 1/7, 0)", "equivalent_wavevectors": 2, "frequency_cm-1": 45, "speed_km_per_s": 6.3, "lifetime_ps": 77, "percent_of_heat": 2.5}, {"branch": 3, "at": "q = (1/7, 1/7, 0)", "equivalent_wavevectors": 2, "frequency_cm-1": 67, "speed_km_per_s": 8.3, "lifetime_ps": 22, "percent_of_heat": 1.4}, {"branch": 3, "at": "q = (1/7, 0, 1/7)", "equivalent_wavevectors": 2, "frequency_cm-1": 68, "speed_km_per_s": 8.4, "lifetime_ps": 21, "percent_of_heat": 1.3}, {"branch": 3, "at": "q = (0, 1/7, −1/7)", "equivalent_wavevectors": 2, "frequency_cm-1": 66, "speed_km_per_s": 7.5, "lifetime_ps": 29, "percent_of_heat": 1.3}, {"branch": 2, "at": "q = (0, 1/7, 0)", "equivalent_wavevectors": 2, "frequency_cm-1": 36, "speed_km_per_s": 5.1, "lifetime_ps": 55, "percent_of_heat": 1.2}, {"branch": 1, "at": "q = (0, 0, 1/7)", "equivalent_wavevectors": 2, "frequency_cm-1": 34, "speed_km_per_s": 4.9, "lifetime_ps": 57, "percent_of_heat": 1.1}, {"branch": 3, "at": "q = (1/7, 1/7, 1/7)", "equivalent_wavevectors": 2, "frequency_cm-1": 72, "speed_km_per_s": 8.2, "lifetime_ps": 20, "percent_of_heat": 1.1}], "heat_capacity_weighted_anharmonic_linewidth_percent_of_frequency": 0.45, "cubic_forces_at_classical_thermal_displacements_percent_of_harmonic": 14, "four_phonon_percent_of_heat_carrying_phonons_scattering": 5, "tunnelling_percent_of_conductivity": 5}, "ground_state": {"method": "r²SCAN", "program": "dft", "energy_above_hull_meV_per_atom": 21, "magnetic_order": "none"}, "notes_on_the_results": {"notes": ["The direction of the lowest principal value lies along the normal to a and c.", "The conductivity would be 6% higher without four-phonon scattering, and unchanged in the relaxation-time approximation.", "Our own correction for the longest sound waves, which phono3py's mesh samples poorly, gives 12% of the conductivity.", "A separate calculation of its harmonic spectrum, by frozen waves, found no imaginary mode at its own wavevectors."]}, "run_times": {"this_property": ["Drawing of randomly displaced supercells: 5 s on 4 vCPUs (AMD EPYC).", "r²SCAN single point, 146 runs: from 22 s (72 atoms, 18 k-points) to 2.5 min (120 atoms, 24 k-points) on 16 vCPUs (AMD EPYC), summing to 2.1 h.", "phono3py and FourPhonon, phonon Boltzmann transport with three-phonon scattering and randomly sampled four-phonon processes, after a fit of force constants to given forces (24 atoms, 343 three-phonon q-points): 32 min on 16 vCPUs (AMD EPYC).", "Together these used 43 vCPU-hours."]}}